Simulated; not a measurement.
{"formula": "Ba2Zn3InGe4", "space_group": "P-4m2", "property": "orbital make-up of the electronic states", "method": {"name": "r²SCAN, with Löwdin's projections of the states", "program": "our DFT code", "known_error": "In our tests on 61 crystals, our DFT code and VASP agreed within 0.05 eV on a centre and 1 point on a share nine times in ten, but another choice of orbitals often changes a share by 10 to 60% of itself, and typically moves a centre by 0.1 eV, or by 0.3 for an early metal's d and 0.7 for a metal's p."}, "notes": ["Our DFT code projects the states on free atoms' orbitals, made orthogonal by Löwdin's method, and our own script averages over energy, so counts and shares are approximate.", "A shell's centre is the mean energy of the middle 80% of its filled states, over all its element's atoms, and its marks are the means around their 10% and 90% points. Its count includes its share of the bonds, so a formally empty shell has one too.", "In our tests against measurement (in arXiv:1505.05245 and arXiv:2007.11150), r²SCAN put the d states of Zn and Cd 1.6 to 3.2 eV too high.", "Energies are from the Fermi level, and states are counted down to −17 eV. A shell may have gaps between its marks, so its centre is a mean and needn't be a level. Weight in a distant band can pull a mark far out, and the centre too.", "Densities of states are of both spins, and are converged to about 5%, except beside narrow peaks and in dips. Those at the Fermi level are averaged over about 0.1 eV, so beside a steep edge they take in its tail.", "The rest of the states lies in shells that aren't named, such as most elements' outer s, or in no orbital, as between the atoms. Most metals' empty p shells aren't projected on, so their neighbours' counts and shares take in part of that weight.", "The empty d shell of Ba is projected on for the shares, and not for the counts.", "The d shell of Ba is wide enough to take in part of the neighbours' states, so its weight at the Fermi level can be too high.", "These states are calculated without spin–orbit coupling, which would split Ba 5p and In 5p."], "values": {"filled_shells": {"Ba 5p": {"electrons_per_atom": 6.0, "centre_eV": -13.79, "lower_mark_eV": -14.0, "upper_mark_eV": -12.8}, "Zn 3d": {"electrons_per_atom": 10.0, "centre_eV": -7.59, "lower_mark_eV": -7.9, "upper_mark_eV": -7.3}, "In 5s": {"electrons_per_atom": 1.2, "centre_eV": -6.36, "lower_mark_eV": -10.1, "upper_mark_eV": -2.5}, "In 5p": {"electrons_per_atom": 2.2, "centre_eV": -4.55, "lower_mark_eV": -10.1, "upper_mark_eV": -1.4}, "Ge 4s": {"electrons_per_atom": 1.7, "centre_eV": -8.35, "lower_mark_eV": -10.3, "upper_mark_eV": -3.7}, "Ge 4p": {"electrons_per_atom": 3.6, "centre_eV": -2.66, "lower_mark_eV": -6.7, "upper_mark_eV": -0.7}}, "states_at_the_fermi_level_per_eV_per_atom": 0.21, "mean_states_per_eV_per_atom_in_ranges_from_the_fermi_level": {"−1.5 to 0 eV": 0.35, "−0.3 to 0 eV": 0.26, "0 to 0.3 eV": 0.12, "0 to 1.5 eV": 0.33}, "shares_at_the_fermi_level_percent": {"Ge 4p": 58, "Ba 5d": 13, "Ge 4s": 5, "In 5s": 5, "In 5p": 4, "Zn 3d": 1, "the rest": 14}, "states_at_the_fermi_level_per_eV_per_atom_of_its_element": {"Ba 5d": 0.14, "Zn 3d": 0.01, "In 5s": 0.096, "In 5p": 0.08, "Ge 4s": 0.029, "Ge 4p": 0.31}}, "structure": {"cell": {"a": 4.603, "c": 10.76}, "sites": [["Ba", "2g", 0, 0.5, 0.2595], ["Zn", "1a", 0, 0, 0], ["Zn", "2g", 0, 0.5, 0.6193], ["In", "1b", 0.5, 0.5, 0], ["Ge", "1c", 0.5, 0.5, 0.5], ["Ge", "1d", 0, 0, 0.5], ["Ge", "2g", 0, 0.5, 0.8591]], "relaxed_in": "r²SCAN", "starting_structure": "a calculated one from the Alexandria database"}, "ground_state": {"method": "r²SCAN", "program": "our DFT code", "energy_above_hull_meV_per_atom": 19, "magnetic_order": "none"}, "notes_on_the_results": {"notes": ["Within 1.5 eV of the Fermi level the density of states, per eV and atom and averaged over about 0.1 eV, is highest (0.64) at +1.35 eV. Within 1.5 eV of the Fermi level it is lowest (0.099) at +0.20 eV."]}, "run_times": {"this_property": ["Our DFT code, r²SCAN single point with density of states, 2 runs (10 atoms, 256 k-points, 1,176-point k-mesh for the density of states): 39 to 41 s each on 16 vCPUs (AMD EPYC).", "Of these, the runs added for the analysis of the shells (methods run: r²SCAN) used 10 vCPU-minutes.", "Of these, the runs added for the analysis of the Fermi level (methods run: r²SCAN) used 11 vCPU-minutes.", "A calculation may also rest on runs that weren't added for it."]}}